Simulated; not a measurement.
{"formula": "Fe3Ni", "space_group": "P4/mmm", "property": "magnetocrystalline anisotropy and orbital moments", "method": {"name": "r²SCAN with spin–orbit coupling, in the projected form, by second variation, summed by tetrahedra", "program": "dft", "known_error": "On 20 ferromagnetic metals in our tests, given their measured structures and orders, it had the measured easy direction for 16 and the anisotropy constant within a factor of two for 10, but another order can reverse its sign. r²SCAN has no unique form for spins that can tilt. On 60 random magnets with small cells, in the DFT code but with smearing, older PAW data and coarser k-meshes, the spin–orbit part in its multicollinear form, which we trust less, differed from the projected form's by a median of 21%, and had the other sign for 6. In the projected form, second variation came within 10% of self-consistent runs for 56 of the 58 of those that had both."}, "notes": ["The anisotropy field is 2K/M, the magnetic hardness is √(K/μ₀M²), and the bound on the energy product is for a coercivity as large as that field.", "The anisotropy is for 0 K, and includes the dipolar energy. We haven't tested the orbital moments against measurements.", "An element's sites are numbered as they come in the structure.", "The remaining notes are on the crystal's structure and ground state.", "r²SCAN puts the magnetic metals Cr, Fe and Co too low in energy beside many of their compounds, so one that has been made can seem unstable, most of all where that element is among its competing phases.", "r²SCAN can give a metal moments that are too large, or that the real one lacks, and can choose the wrong order."], "caution": "The crystal's structure or ground state is in some doubt; see the notes after the results.", "structure": {"cell": {"a": 2.498, "c": 7.431}, "sites": [["Fe", "1a", 0, 0, 0], ["Fe", "2h", 0.5, 0.5, 0.2623], ["Ni", "1b", 0, 0, 0.5]], "relaxed_in": "r²SCAN", "starting_structure": "a calculated one from the Alexandria database"}, "values": {"anisotropy_constant_MJ_per_m3": 0.21, "anisotropy_energy_meV_per_magnetic_atom": 0.015, "easy_axis": "c", "direction_is_clear_of_the_k_point_error": true, "anisotropy_field_T": 0.23, "magnetic_hardness_parameter": 0.22, "bound_on_the_energy_product_kJ_per_m3": 371, "spin_magnetisation_T": 2.27, "orbital_moments_μB": {"spins along c": {"Fe1": 0.052, "Fe2": 0.049, "Ni": 0.043}, "spins along a": {"Fe1": 0.052, "Fe2": 0.052, "Ni": 0.046}}}, "ground_state": {"method": "r²SCAN", "program": "dft", "energy_above_hull_meV_per_atom": 42, "magnetic_order": "ferromagnetic"}, "notes_on_the_results": {"notes": ["Spin–orbit coupling is added to the collinear state by second variation. In r²SCAN the spin moments within atomic spheres are Fe1 2.89, Fe2 2.90, Ni 0.77 μB. The magnetic atoms are taken to be those of Fe1, Fe2 and Ni.", "The easy axis is c. Spins at right angles to it, along a, cost 0.0149 meV per magnetic atom more, so K = 0.206 MJ/m³, to within about 0.021 from the k-points and how they are summed.", "In meV per magnetic atom, the energy along a less that along c is made of +0.0307 from spin–orbit coupling in second variation with smearing, −0.0003 from removing the smearing and −0.0155 from the dipolar fields between the atoms (without a sample's shape). Half the change in each element's spin–orbit energy is Fe +0.0294, Ni +0.0004. That splits what two elements cause together equally between them, and would add up to the first part if second order were exact.", "Orbital moments are means over a site's atoms, projected on orthogonalised (Löwdin) atomic orbitals, in second variation, and positive where parallel to the atom's spin.", "The dipolar part is summed over the spin density of the run without spin–orbit coupling. It leaves out each atom's field on itself, taking an atom to be all the points that lie nearest to it.", "In its projected form, r²SCAN sees the spin density only along the direction that is being tested, so a tilt of the spins away from that direction has no exchange field.", "The finest k-mesh has 9,000 points. The directions' energies are summed on it by tetrahedra, which have no smearing but converge more slowly with the k-mesh. The density, the spin and orbital moments and the elements' shares have a Gaussian smearing of 0.1 eV. The PAW data and the cutoff, of 561 eV, are the defaults of the DFT code.", "The remaining notes are on the crystal's structure and ground state.", "Another structure of this formula, one built by analogy with a form of Fe₃Co, in space group P4/mmm too but with its atoms arranged differently, lies 18 meV per atom below the crystal."]}, "run_times": {"this_property": ["r²SCAN single point (4 atoms, 1,125 k-points, spin-polarised): 25 s on 4 vCPUs (Intel Xeon).", "NumPy and SciPy, dipolar sum over the spin density: 3 s on 4 vCPUs (Intel Xeon).", "r²SCAN single point with force-theorem magnetic anisotropy, continued from the converged state (4 atoms, 1,125 k-points, 9,000-point k-mesh for the non-self-consistent bands, spin-polarised): 4.0 min on 4 vCPUs (Intel Xeon).", "Together these used 18 vCPU-minutes."]}}